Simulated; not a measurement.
{"step": "cyclo[CCH2CH2CHCH(O)CH2CH2CH]* → cyclo[CCCH2CH2CH(O)CHCH2CH2]* + H*", "face": "Ir(211)", "about": "Part of a network of reactions for the thermal atomic layer deposition of Ir on itself. The slab was cut from the crystal at rev-vdW-DF2's lattice (a = 3.859 Å), and is 8.5 Å thick, with its lowest 50% of atoms held. It has (111) terraces three atoms wide, between (100) steps. In rev-vdW-DF2's tests of this slab with Cl, CO and an adatom, a finer k-mesh than the energies' moved an energy of adsorption by up to 0.008 eV (0.4%), a wider cell (where the site was the same) by 0.009 eV (0.5%), and more held layers by 0.02 eV (1.2%), where the percentages are of those energies' mean size.", "method": "Plane-wave PAW DFT in our DFT code. rev-vdW-DF2 made the structures and vibrations, from starts that learned potentials proposed, and r²SCAN+rVV10, optB88-vdW and RPBE are single points on those structures. optB88-vdW is close kin to rev-vdW-DF2, so their agreement shows little, and RPBE has no dispersion, so it binds large fragments too weakly. A star marks what is adsorbed. Each fragment is alone in its cell on a clean face, where a film that grows is crowded and rough. Energies are electronic, with no zero-point energy unless they say so. The slab is Ir72, with its lowest 36 atoms held, in a cell of 1.09 nm² by 25 Å, with a dipole correction. Its k-mesh is 2×2 shifted for structures and 3×3 shifted for energies, which are extrapolated from a Gaussian smearing of 0.2 eV. Each energy had a search for lower electronic states. rev-vdW-DF2's also tested for a magnet, and the other methods have spin only where it found one. Wavenumbers are with the slab held still, so by the reduced mass the stretch of a bond to one of its atoms is too low, by up to about half where that atom is much the lighter. Reactants and products are each at their lowest found, and apart, from runs that aren't among those timed here. Atoms count as bonded within 1.22 times the sum of their covalent radii plus 0.1 Å, and hollows of different stacking aren't told apart.", "search": "The learned potential PET-MAD began 18 scans and 40 guesses with the bonds half made, and refined the lowest, which it also tried at 24 other places. Another learned potential climbed from 32 copies of the lowest tops. DFT tried 2 of the lowest paths, and a lower one may exist. Moves between sites and conformers are taken to be faster than the step. One calculator jumped between all these structures, which is the likely cause of any warning on its trajectory's energy.", "known_errors": ["Against 15 barriers of small molecules on Ru, Rh, Ir and NiAl, derived from measurements (three are those of functionals that match molecular beams, one of them RPBE), the mean absolute error was 0.41 eV (46% of the mean size) in rev-vdW-DF2, 0.50 (55%) in r²SCAN+rVV10, 0.35 (39%) in optB88-vdW and 0.16 (18%) in RPBE. On average rev-vdW-DF2 put the 7 from the gas 0.56 eV (77%) too low, the 5 splittings on the surface 0.29 eV (31%) too low and the 3 recombinations 0.28 eV (22%) too high. In rev-vdW-DF2, 29 differences between them of over 0.2 eV (0.87 on average) were 58% off, and 86% had the right sign. So rev-vdW-DF2 missed our pass mark (0.2 eV and 25%, with differences under 50% off and 85% right in sign). RPBE met it. Trends between faces are barely tested. No measured case had a halogen, a precursor or a large ligand, or was on Mo or a silicide.", "A random 162 steps were searched again on PET-MAD alone, about three times as hard and from another seed. In rev-vdW-DF2 its top was over 0.1 eV lower (about 14% of a typical barrier) in 24, and that much higher in 11. Only 10 of the lower ones were converged saddles that lead to the products, and those were at most 0.5 eV lower.", "As a test of the program alone, VASP made r²SCAN+rVV10 single points on the same structures for 1099 steps of smaller fragments without spin. Its barriers differed from our DFT code's by a mean 0.004 eV (0.6% of their mean size), and by at most 0.03."], "outcome": "The top is a saddle that was converged on DFT's forces, with a negative curvature along its mode. DFT relaxations from its two sides gave the structures before and after it. Those could stop at 0.05 eV/Å, so either may be a shelf and no true minimum.", "top_above_the_reactants_eV": {"rev-vdW-DF2": 0.29, "r²SCAN+rVV10": 0.25, "optB88-vdW": 0.38, "RPBE": 0.35, "range": "0.13 eV, 41% of their mean size (0.13 eV without RPBE)"}, "reaction_energy_eV": {"rev-vdW-DF2": -0.59, "r²SCAN+rVV10": -0.77, "optB88-vdW": -0.49, "RPBE": -0.41, "range": "0.36 eV, 64% of their mean size (0.28 eV without RPBE)", "signs": "agree"}, "rates": {"about": "By transition-state theory, at kT/h over the highest in free energy of the top and the two sides, with no tunnelling, diffusion or count of equivalent paths. Where two fragments meet, a constant is per site, and is to be multiplied by both coverages. The adsorbate's atoms vibrate harmonically on a rigid slab, with imaginary modes and those under 50 cm⁻¹ raised to that, which understates the entropy of what is loosely bound.", "°C": [200, 300, 400], "forward": {"rev-vdW-DF2_zero_point_change_to_the_top_eV": -0.13, "rev-vdW-DF2_prefactor_over_the_top_at_300_°C_per_s": "5.6e+12", "log10_rate_constant_per_s": {"rev-vdW-DF2": [11.0, 11.3, 11.6], "r²SCAN+rVV10": [11.4, 11.7, 11.9], "optB88-vdW": [10.0, 10.6, 10.9], "RPBE": [10.3, 10.8, 11.1], "range": [1.4, 1.1, 1.0], "range_without_RPBE": [1.4, 1.1, 1.0]}}, "backward": {"rev-vdW-DF2_zero_point_change_to_the_top_eV": -0.01, "rev-vdW-DF2_prefactor_over_the_top_at_300_°C_per_s": "1.2e+13", "log10_rate_constant_per_s": {"rev-vdW-DF2": [3.7, 5.4, 6.5], "r²SCAN+rVV10": [2.2, 4.1, 5.5], "optB88-vdW": [3.8, 5.5, 6.7], "RPBE": [4.9, 6.4, 7.4], "range": [2.7, 2.3, 1.9], "range_without_RPBE": [1.6, 1.4, 1.2]}}}, "in_rev-vdW-DF2": {"apart": {"cyclo[CCH2CH2CHCH(O)CH2CH2CH]*": "O to 1 Ir; C to 1 Ir (×2); C to 2 Ir", "H*": "H to 2 Ir", "cyclo[CCCH2CH2CH(O)CHCH2CH2]*": "O to 1 Ir; C to 1 Ir; C to 2 Ir (×2)"}, "along_the_path": {"before": {"eV_against_the_top_on_the_structures_mesh": -0.29, "parting_C13–H14_Å": 1.11, "bonded": "O to 1 Ir; C to 1 Ir (×2); C to 2 Ir"}, "top": {"eV_against_the_top_on_the_structures_mesh": 0.0, "parting_C13–H14_Å": 1.46, "bonded": "O to 1 Ir; C to 1 Ir; C to 2 Ir (×2); H to 1 Ir"}, "after": {"eV_against_the_top_on_the_structures_mesh": -0.45, "parting_C13–H14_Å": 2.78, "bonded": "O to 1 Ir; C to 1 Ir; C to 2 Ir (×2); H to 2 Ir"}}, "at_the_top": {"bonds_to_the_slab_Å": {"O1–Ir(s)": [1.94], "C4–Ir(s)": [2.15], "C12–Ir(s)": [1.97, 2.29], "C13–Ir(s)": [2.14, 2.24], "H14–Ir(s)": [1.67]}, "own_bonds_Å": {"O1–C2": 1.43, "C2–C4": 1.52, "C4–C6": 1.53, "C6–C9": 1.54, "C9–C12": 1.51, "C12–C13": 1.43, "C13–C15": 1.52, "C2–C18": 1.54, "C15–C18": 1.55}, "bader_charge_e": -0.61, "bader_charges_e": {"O1": -0.92, "C2": 0.49, "C4": -0.11, "C6": 0.04, "C9": 0.05, "C12": -0.2, "C13": -0.2, "C15": 0.06, "C18": 0.04}, "work_function_eV": {"clean": 5.53, "with_it": 4.48}, "d_band_centre_of_the_bonded_atoms_when_clean_eV": -2.0, "largest_move_of_a_slab_atom_Å": 0.15, "wavenumbers_cm-1": "656i 84 110 139 189 203 245 280 301 318 366 421 456 483 544 545 618 633 657 709 761 809 819 846 889 916 962 971 1007 1032 1044 1077 1094 1139 1171 1184 1205 1247 1259 1271 1287 1305 1322 1325 1339 1410 1412 1417 1453 1906 2814 2889 2893 2916 2943 2946 2954 2960 2985 2994", "structure_Å": "O1 0.00 0.00 2.01; C2 1.12 -0.51 2.73; H3 1.25 0.17 3.60; C4 2.39 -0.41 1.89; H5 2.47 0.63 1.55; C6 3.69 -0.78 2.62; H7 4.53 -0.44 2.00; H8 3.75 -0.24 3.59; C9 3.84 -2.30 2.84; H10 4.90 -2.57 2.93; H11 3.34 -2.65 3.75; C12 3.24 -2.99 1.63; C13 1.86 -3.28 1.44; H14 1.63 -4.66 1.02; C15 0.72 -3.13 2.44; H16 -0.22 -3.14 1.87; H17 0.69 -4.03 3.09; C18 0.78 -1.89 3.35; H19 -0.21 -1.78 3.82; H20 1.49 -2.05 4.17; Ir(s) 0.02 0.05 0.07; Ir(s) 2.18 -1.62 0.13; Ir(s) 4.36 -3.42 0.05; Ir(s) 1.82 -4.23 -0.58"}}, "run_times": ["a search for a fragment's poses with the learned potential PET-MAD (92 atoms): 733 s on 16 vCPUs (AMD EPYC).", "a search for a step's saddles with the learned potential PET-MAD (92 atoms): 466 s on 16 vCPUs (AMD EPYC).", "rev-vdW-DF2 search for a saddle and its ends in our DFT code, with the learned potential PET-MAD choosing the steps (92 atoms): 791 s on 16 vCPUs (AMD EPYC).", "rev-vdW-DF2 relaxation of a slab in our DFT code (72 atoms): 37 s on 16 vCPUs (AMD EPYC).", "rev-vdW-DF2 single point on a slab in our DFT code, with a search for lower electronic states, 3 runs (72 to 92 atoms): 23 to 1,439 s each on 16 vCPUs (AMD EPYC, Intel Xeon).", "r²SCAN+rVV10 single point on a slab in our DFT code, with a search for lower electronic states, 2 runs (72 to 92 atoms): 120 to 231 s each on 16 vCPUs (AMD EPYC).", "optB88-vdW single point on a slab in our DFT code, with a search for lower electronic states, 2 runs (72 to 92 atoms): 48 to 90 s each on 16 vCPUs (AMD EPYC).", "RPBE single point on a slab in our DFT code, with a search for lower electronic states, 2 runs (72 to 92 atoms): 37 to 77 s each on 16 vCPUs (AMD EPYC).", "searches for saddles and their ends with a learned potential, and not DFT (92 atoms): 32 s on one shared H100.", "rev-vdW-DF2 force constants of an adsorbate by finite differences in our DFT code, 4 runs (92 atoms): 551 to 2,224 s each on 16 vCPUs (AMD EPYC, Intel Xeon)."]}